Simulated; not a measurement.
{"formula": "Ag2GaAlSe4", "space_group": "I-4", "property": "Seebeck coefficient against doping and temperature", "of": {"carriers": "electrons"}, "method": {"name": "Boltzmann equation at a constant relaxation time, on HSE06's bands with spin–orbit coupling, as our own script fitted them to its levels and r²SCAN's", "program": "The DFT code and BoltzTraP2 26.3.1"}, "notes": ["BoltzTraP2 interpolated the bands from 291 k-points that symmetry leaves distinct, and misses further points near the edges by about 1 meV.", "Each mass is that of one parabolic band with as many electrons and the same conductivity or Seebeck coefficient.", "The values without an axis are for grains of all orientations side by side.", "While one sign of carrier conducts, the coefficient depends on how the relaxation time changes with energy, and not on its length. The second set of values has scattering in proportion to the density of states, which in doped crystals missed measurements by more, nearly always falling short, and sometimes had the wrong sign.", "The highest power factor is sought among the dopings of 10¹⁷ to 10²¹ per cm³ that give the coefficient the carriers' own sign, and leave the Fermi level within 0.5 eV of the gap.", "Doping only moves the Fermi level in the static crystal's bands, which is crude at 10²¹ per cm³. Phonon drag and polarons are left out, and whether the crystal can be so doped or so heated isn't calculated.", "The remaining notes are on the crystal's structure and ground state.", "r²SCAN+rVV10 puts Cu's and Ag's filled d levels too high, so such a compound's gap is typically 0.6 to 1.1 eV too narrow, and can close."], "caution": "Some of these results are doubtful; see the notes after them.", "structure": {"cell": {"a": 5.985, "c": 10.886}, "sites": [["Ag", "2a", 0, 0, 0], ["Ag", "2c", 0, 0.5, 0.25], ["Ga", "2b", 0, 0, 0.5], ["Al", "2d", 0, 0.5, 0.75], ["Se", "8g", 0.2163, 0.2509, 0.6259]], "relaxed_in": "r²SCAN+rVV10", "starting_structure": "a calculated one from the Open Quantum Materials Database"}, "values": {"net_doping_per_cm3": [1e+18, 1e+19, 1e+20, 1e+21], "seebeck_coefficient_microvolt_per_K": {"300 K": [-253, -92, -25, null], "600 K": [-342, -160, -49, null], "900 K": [-397, -209, -73, null]}, "seebeck_coefficient_with_scattering_by_density_of_states_microvolt_per_K": {"300 K": [-205, -58, -7, null], "600 K": [-288, -111, -15, null], "900 K": [-339, -152, -26, null]}, "seebeck_coefficient_by_axis_microvolt_per_K": {"a": {"300 K": [-253, -92, -25, null], "600 K": [-342, -160, -49, null], "900 K": [-398, -209, -73, null]}, "c": {"300 K": [-252, -92, -25, null], "600 K": [-341, -159, -49, null], "900 K": [-396, -208, -72, null]}}, "conductivity_over_relaxation_time_1e18_per_ohm_m_s": {"300 K": [0.18, 1.7, 12, null], "600 K": [0.17, 1.6, 12, null], "900 K": [0.16, 1.5, 12, null]}, "conductivity_over_relaxation_time_by_axis_1e18_per_ohm_m_s": {"a": {"300 K": [0.18, 1.7, 12, null], "600 K": [0.17, 1.6, 12, null], "900 K": [0.16, 1.5, 12, null]}, "c": {"300 K": [0.19, 1.7, 12, null], "600 K": [0.17, 1.6, 12, null], "900 K": [0.16, 1.5, 12, null]}}, "fermi_level_above_the_conduction_band_bottom_eV": {"300 K": [0.0, 0.1, 0.43, null], "600 K": [-0.07, 0.08, 0.42, null], "900 K": [-0.16, 0.04, 0.4, null]}, "conductivity_mass_in_electron_masses": {"300 K": [0.16, 0.17, 0.23, null], "600 K": [0.17, 0.18, 0.23, null], "900 K": [0.18, 0.19, 0.24, null]}, "seebeck_mass_in_electron_masses": {"300 K": [0.15, 0.15, 0.18, null], "600 K": [0.15, 0.16, 0.18, null], "900 K": [0.16, 0.16, 0.18, null]}, "highest_power_factor_over_relaxation_time_1e10_W_per_m_K2_s": {"300 K": 1.5, "600 K": 4.2, "900 K": 7.5}, "doping_at_that_power_factor_per_cm3": {"300 K": 5e+18, "600 K": 1e+19, "900 K": 3e+19}, "seebeck_coefficient_at_that_power_factor_microvolt_per_K": {"300 K": -138, "600 K": -134, "900 K": -137}, "gap_of_these_bands_eV": 1.85}, "ground_state": {"method": "r²SCAN+rVV10", "program": "dft", "energy_above_hull_meV_per_atom": 1, "magnetic_order": "none"}, "notes_on_the_results": {"notes": ["The bands are r²SCAN's, corrected by a fit to HSE06's own levels at 39 k-points. Near the edges the fit misses a point that is left out of it by about 2 meV, on average.", "The bands have a gap of 1.85 eV, against a gap of 1.30 eV in r²SCAN with spin–orbit coupling.", "Within 0.3 eV of their bottom, the conduction bands have minima at Γ (one valley).", "A null Seebeck coefficient at one doping is where the Fermi level would lie over 0.5 eV beyond the gap, which wasn't calculated."], "on_the_method": {"known_error": "In our only tests with gaps over 1 eV in r²SCAN, on three oxides and TiCoSb, whose gaps reach 2.2 eV, it fell short of all 14 measured coefficients, typically by a third."}}, "run_times": {"this_property": ["r²SCAN single point, 2 runs (8 atoms): 8 s (4×4×4 k-mesh) and 15 s (200 k-points) on 4 vCPUs (AMD EPYC).", "r²SCAN single point with band energies, 2 runs (8 atoms, 4×4×4 k-mesh): 9 s (bands at 3 k-points) and 21 s (bands at 62 k-points) on 4 vCPUs (AMD EPYC).", "r²SCAN+SOC single point with band energies, 6 runs (8 atoms, 4×4×4 k-mesh): from 14 s (bands at 21 k-points) to 40 s (bands at 81 k-points) on 16 vCPUs (AMD EPYC), summing to 2.8 min.", "r²SCAN+SOC single point with band energies (8 atoms, 4×4×4 k-mesh, bands at 5 k-points): 26 s on 4 vCPUs (AMD EPYC).", "Gaussian-process model of a hybrid's correction to the bands, 3 runs: 1 to 2 s each on 4 vCPUs (AMD EPYC), summing to 5 s.", "HSE06+SOC single point with band energies, 2 runs (8 atoms, 16 k-points, light settings): 3.3 min (bands at 15 k-points) and 4.0 min (bands at 19 k-points) on 16 vCPUs (AMD EPYC).", "BoltzTraP2, band interpolation and Boltzmann transport (8 atoms, 10 bands, 291 irreducible k-points): 10 s on 4 vCPUs (AMD EPYC).", "BoltzTraP2, band interpolation and search for valleys (8 atoms, 10 bands, 291 irreducible k-points): 8 s on 4 vCPUs (AMD EPYC).", "Together these used 2.8 vCPU-hours."]}}